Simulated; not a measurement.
{"title": "Selective deposition: the packing of a layer of BuPO₃H₂ [butylphosphonic acid] on bare W(110)", "series": [{"series": "Selective deposition: a layer of BuPO₃H₂ [butylphosphonic acid] on each surface", "what_changes": "the surface"}, {"series": "Selective deposition: a layer of each inhibitor on bare W(110)", "what_changes": "the inhibitor"}], "layer": "a layer of PC₄H₁₀O₃ from BuPO₃H₂, held by O–W bonds", "equation": "BuPO₃H₂ → PC₄H₁₀O₃* + ½ H₂", "notation": "A star marks what is bound to the surface.", "method": {"slab": "The slab was cut from the bulk crystal, with 4 atomic layers. The lowest 2 are held at the bulk's places. Its pattern was then repeated in a wider cell. For this record DFT relaxed all but the 42 held atoms of the slab's 84 (W₈₄), in a periodic cell of 12.94 by 12.94 Å at 118° (1.48 nm²) that is 27.5 Å high.", "dft": "Plane-wave PAW DFT, with a cutoff of 540 eV (around which the plane waves fade out), a 2×2 mesh of k-points shifted from Γ by 0.5 and 0.5 of a step, Gaussian smearing of 0.2 eV and a dipole correction. Each gas is one molecule in a box, at the same cutoff. Structures were converged on r²SCAN+rVV10's own forces, nearly always to 0.04 eV/Å, and to 0.1 unless a doubt says otherwise, by our optimiser, in which a learned potential only chooses the next point. Each energy is then a single point with a search for lower electronic states, magnetic ones included. The values in optB88-vdW, rev-vdW-DF2 and RPBE are such single points on r²SCAN+rVV10's structures, and not those methods' own minima or saddles. RPBE has no dispersion term, so can put a state that dispersion binds, as it does a large adsorbed molecule, far too high.", "form": "Its form is the product of a first reaction on the clean face: scission of its O–H bond. Our rule on r²SCAN+rVV10's rates picked it as the likeliest to last, of the forms that were calculated. The hydrogen that it leaves on the face is taken to go as H₂, with no barrier calculated. The fragment may well go on to lose more, which this layer leaves out.", "search": "Molecules were added one at a time, from 885 starts in all, which the potential PET-MAD (PET-MAD-S 1.6, learned from r²SCAN without spin), with D3(BJ) added, relaxed and ranked. The molecules could change their sites, and evenly spaced starts were tried too. The best were also annealed from 450 K with a second learned potential. At each listed coverage DFT took a few steps from the best few of each search, and relaxed the lowest. A lower packing may exist.", "lower_forms": "In r²SCAN+rVV10, the search for a precursor's reactions on this layer found the cell with 7 molecules 0.13 eV lower, the cell with 8 molecules 0.21 eV lower and the layer with a hole 0.27 eV lower. In r²SCAN+rVV10, a start from the packing of an inhibitor with other tails found the cell with 6 molecules 0.31 eV lower. DFT relaxed each such form, in which molecules or protons have moved, and perhaps some of the face's own atoms and bonds. The energies below are the lowest forms', but the structures, their other properties and the run times are the first search's. RPBE wasn't run on all those forms, so some energies lack it."}, "known_errors": ["This method's transition states missed our check against measurements: r²SCAN+rVV10 put 18 of 19, mostly of small molecules on silicon and metals, lower against the gas than experiments do, and was off by 0.38 eV on average (76% of their mean size, or 3.7 decades in a rate at 250 °C), and rev-vdW-DF2 by 0.30 eV (59%). A second check judged r²SCAN+rVV10's mean errors by pass marks that we fixed beforehand. Its measurements are mostly of small molecules, and its desorptions mostly of weakly bound ones, near 200 K. The 55 free-energy barriers to desorption from metals were 22% off, mostly too high, which passes, but is no better than guessing one value for all (rev-vdW-DF2 was 30% off, mostly too low, and misses). Without Au and Ag r²SCAN+rVV10's error is 32%, which would miss. The 31 on bare oxides and graphite were 18% off, which passes (rev-vdW-DF2 was 29% off, and misses). The 20 prefactors of desorption were 1.5 decades off, mostly too high, which only just passes, but is no better than guessing one value for all. The 16 free-energy barriers to a first reaction on metals were 26% off, mostly too low, which misses (rev-vdW-DF2 was 26% off, mostly too low, and misses). The 14 free-energy barriers to a layer's decomposition on metals were 51% off, mostly too high, which misses, and is no better than guessing one value for all (rev-vdW-DF2 was 50% off, and misses). The worst was four times too high, in a perfect layer that left its fragments no free site, and 3 more layers gave no value. The 10 chances that a precursor reacts at a collision were 4.2 decades off, too high in 8, which misses, and is no better than guessing one value for all (rev-vdW-DF2 was 4.0 decades off, too high in 8, and misses). About half of those references are our estimates from the dose that saturates a face, whereas the calculation is for its best site. The 12 chances that H₂ or CH₄ reacts at a collision with a metal were 1.6 decades off, too high in 12, which passes (rev-vdW-DF2 was 1.0 decades off, too high in 10, and passes). The 43 full layers' densities were 27% off, which misses. On metals the outcome was right for 42 of 43 molecules that react on heating, and 18 of 27 that leave whole, which misses. Another 5 of its slowest cases hadn't ended. No rate was checked for a precursor of Mo, Ru or Hf, on a native oxide, or for any precursor on a layer.", "Of 30 random early layers that were searched again, twice as hard and from another seed, 28 (nine on conductors) were compared in r²SCAN+rVV10, as the other two had since been given another form. The full layer's count changed in 10 (36%), by one molecule in seven and by two in three, so its density is rough. At the same coverage the mean energy of adding moved by 0.05 eV on average (4% of its mean size), either way. The first molecule's moved by over 0.1 eV in five, and by 0.69 eV (32%) at most.", "Every molecule takes one form, that of the first on the clean face, and counts only if it lies about as close to the face as that. Later reactions, such as further bonds to the face or cross-links, are left out, as are the barriers to adding each molecule. The cell holds a whole number of molecules, so the density comes in steps of 0.67 per nm². A real layer has disorder and gaps that so small a cell can't show.", "Energies are electronic ones, extrapolated to no smearing, with no zero-point, thermal or entropy terms and no spin–orbit coupling. They hold for this slab and coverage, and the slab's size wasn't varied for this case.", "These are calculated steps on ideal slabs, and no forecast of whether or where a film grows, even where the methods agree. A rule that we built on such steps called 22 of 50 published cases of selective deposition rightly (44%), where always saying “no selectivity” gets 25."], "doubts": ["Some of these results are doubtful; see the notes after them."], "coverages": {"about": "An energy of adding is the equation's, for each molecule that was added since the row before, and is negative where that is favourable. Heights are those of each molecule's top atom above the clean face's four highest heavy atoms. The hidden share and the widest opening (a circle's diameter) are of the molecules' van der Waals spheres, seen from straight above. The spacing is the mean distance to the nearest molecule's foot. Charges are Bader's, for each molecule's largest fragment. All but the energies are r²SCAN+rVV10's.", "in_order": [{"molecules": 0, "per_nm2": 0.0, "dipole_e_Å": 0.07, "work_function_eV": 4.96}, {"molecules": 1, "per_nm2": 0.7, "energy_of_adding_eV": {"r²SCAN+rVV10": -2.98, "rev-vdW-DF2": -2.68, "optB88-vdW": -2.82, "RPBE": -1.16}, "bonds_to_the_face": {"O–W": {"for_each_molecule": 3.0, "mean_Å": 2.19}}, "heights_Å": [5.0], "spacing_Å": 12.9, "hidden_share": 0.26, "widest_opening_Å": 7.9, "charge_e": -0.74, "dipole_e_Å": 0.72, "work_function_eV": 4.17}, {"molecules": 2, "per_nm2": 1.3, "bonds_to_the_face": {"O–W": {"for_each_molecule": 2.5, "mean_Å": 2.16}}, "heights_Å": [5.3, 5.4], "spacing_Å": 5.6, "hidden_share": 0.52, "widest_opening_Å": 6.6, "charge_e": -0.74, "dipole_e_Å": 1.13, "work_function_eV": 3.67}, {"molecules": 3, "per_nm2": 2.0, "bonds_to_the_face": {"O–W": {"for_each_molecule": 2.3, "mean_Å": 2.15}}, "heights_Å": [5.1, 5.2, 5.6], "spacing_Å": 4.5, "hidden_share": 0.76, "widest_opening_Å": 4.0, "charge_e": -0.74, "dipole_e_Å": 1.41, "work_function_eV": 3.33}, {"molecules": 4, "per_nm2": 2.7, "bonds_to_the_face": {"O–W": {"for_each_molecule": 2.8, "mean_Å": 2.23}}, "heights_Å": [5.1, 5.1, 5.6, 7.2], "spacing_Å": 4.5, "hidden_share": 0.91, "widest_opening_Å": 1.9, "charge_e": -0.76, "dipole_e_Å": 1.7, "work_function_eV": 2.98}, {"molecules": 5, "per_nm2": 3.4, "bonds_to_the_face": {"O–W": {"for_each_molecule": 2.6, "mean_Å": 2.23}}, "heights_Å": [5.1, 5.9, 6.1, 8.2, 8.5], "spacing_Å": 4.2, "hidden_share": 0.93, "widest_opening_Å": 2.6, "charge_e": -0.73, "dipole_e_Å": 2.12, "work_function_eV": 2.47}, {"molecules": 6, "per_nm2": 4.0, "bonds_to_the_face": {"O–W": {"for_each_molecule": 2.3, "mean_Å": 2.19}}, "heights_Å": [6.1, 6.8, 8.0, 8.3, 8.5, 8.6], "spacing_Å": 4.1, "hidden_share": 1.0, "widest_opening_Å": 0.3, "charge_e": -0.72, "dipole_e_Å": 2.23, "work_function_eV": 2.33}, {"molecules": 7, "per_nm2": 4.7, "bonds_to_the_face": {"O–W": {"for_each_molecule": 2.7, "mean_Å": 2.24}}, "formulas_after_protons_moved": {"PC₄H₁₀O₃": 5, "PC₄H₁₁O₃": 1, "PC₄H₉O₃": 1}, "heights_Å": [7.9, 8.2, 8.4, 8.6, 8.7, 8.8, 8.9], "spacing_Å": 4.2, "hidden_share": 1.0, "widest_opening_Å": 0.4, "charge_e": -0.72, "dipole_e_Å": 2.46, "work_function_eV": 2.06}, {"molecules": 8, "per_nm2": 5.4, "is": "the full layer", "bonds_to_the_face": {"O–W": {"for_each_molecule": 2.2, "mean_Å": 2.17}}, "formulas_after_protons_moved": {"PC₄H₁₀O₃": 4, "PC₄H₁₁O₃": 2, "PC₄H₉O₃": 2}, "heights_Å": [8.1, 8.2, 8.4, 9.0, 9.1, 9.1, 9.2, 9.6], "spacing_Å": 3.9, "hidden_share": 1.0, "widest_opening_Å": 0.1, "charge_e": -0.71, "dipole_e_Å": 2.25, "work_function_eV": 2.3}, {"molecules": 9, "per_nm2": 6.1, "is": "one more than the full layer", "energy_of_adding": "In r²SCAN+rVV10 it's -0.11 eV between the first search's packings, and +0.10 between the lowest forms found. What lowered one of the two cells may lower the other too, so it probably lies between those.", "bonds_to_the_face": {"O–W": {"for_each_molecule": 2.2, "mean_Å": 2.18}}, "formulas_after_protons_moved": {"PC₄H₁₀O₃": 5, "PC₄H₉O₃": 2, "PC₄H₁₁O₃": 2}, "heights_Å": [8.9, 8.9, 8.9, 9.0, 9.1, 9.1, 9.2, 9.5, 9.6], "spacing_Å": 3.7, "hidden_share": 1.0, "widest_opening_Å": 0.3, "charge_e": -0.7, "dipole_e_Å": 2.06, "work_function_eV": 2.53}]}, "full_layer": {"criterion": "By our own criterion the layer is full once further molecules would each gain over 2.0 eV less than the first, on average. That is, roughly and within bounds of our own, how much more weakly a molecule could bind and still be taken up and stay at 200 °C.", "molecules": 8, "per_nm2": 5.4, "count_by_each_method_among_the_listed_coverages": {"r²SCAN+rVV10": 8, "rev-vdW-DF2": 8, "optB88-vdW": 8}}, "values": [{"quantity": "the energy of adding the first molecule", "eV": {"r²SCAN+rVV10": -2.98, "rev-vdW-DF2": -2.68, "optB88-vdW": -2.82, "RPBE": -1.16}, "agreement": "The slab's 3 methods with dispersion agree on the sign, and span 0.30 eV, or 10% of r²SCAN+rVV10's value. RPBE, without dispersion, has the same sign as r²SCAN+rVV10."}, {"quantity": "the mean energy of adding a molecule, up to the full layer", "eV": {"r²SCAN+rVV10": -3.0, "rev-vdW-DF2": -2.68, "optB88-vdW": -2.94}, "agreement": "The slab's 3 methods with dispersion agree on the sign, and span 0.32 eV, or 11% of r²SCAN+rVV10's value."}], "notes": ["On a 3×3 mesh of k-points, r²SCAN+rVV10 moves the first molecule's energy by -0.03 eV (1%).", "On a 3×3 mesh of k-points, r²SCAN+rVV10 moves the full layer's mean energy by +0.02 eV (1%).", "optB88-vdW's values are less sure, since the program warned of the cell with 8 molecules, the cell with 9 molecules and the layer with a hole (density in vacuum).", "rev-vdW-DF2's values are less sure, since the program warned of the cell with 8 molecules, the cell with 9 molecules and the layer with a hole (density in vacuum).", "RPBE's values are less sure, since the program warned of the cell with 8 molecules, the cell with 9 molecules and the layer with a hole (density in vacuum)."], "structure": {"about": "The full layer as r²SCAN+rVV10 relaxed it, in Å, without the hydrogens on carbon. The vacuum lies along +z.", "cell_in_the_plane": [[12.94, 0.0], [-5.99, 11.47]], "molecules": ["C -1.62 8.56 20.02; C -1.62 9.84 19.19; C -2.24 9.68 17.80; C -2.27 11.04 17.10; P -2.43 11.06 15.31; O -1.00 10.89 14.80; O -3.28 9.78 14.87; O -3.24 12.26 14.88; H -3.04 8.80 15.05", "C 2.62 3.58 20.76; C 2.06 2.72 19.63; C 2.06 3.43 18.29; C 1.23 2.66 17.27; P 0.98 3.45 15.69; O 0.50 4.89 15.99; O 2.42 3.62 14.99; O 0.03 2.68 14.83; H 3.06 2.89 15.11", "C 6.37 6.10 20.84; C 6.19 6.88 19.54; C 5.86 5.99 18.35; C 5.80 6.79 17.05; P 4.72 6.27 15.71; O 5.07 5.07 14.86; O 3.41 5.96 16.55; O 4.50 7.52 14.85; H 2.65 6.19 15.95", "C 5.63 1.68 20.76; C 6.12 2.57 19.62; C 5.89 1.97 18.24; C 6.49 2.82 17.13; P 6.50 2.27 15.42; O 7.51 3.17 14.76; O 7.08 0.78 15.37; O 5.09 2.27 14.85; H 6.34 0.12 15.23", "C 11.69 4.74 19.72; C 10.37 5.19 19.12; C 10.52 5.77 17.72; C 9.16 5.96 17.06; P 9.14 5.99 15.26; O 9.89 7.25 14.78; O 9.95 4.73 14.83; O 7.69 5.98 14.79; H 9.99 3.70 15.81", "C 3.24 12.60 21.36; C 3.13 11.89 20.02; C 3.62 12.75 18.87; C 3.38 12.12 17.50; P 4.26 13.03 16.24; O 4.00 14.51 16.62; O 5.74 12.68 16.63; O 3.99 12.73 14.80; H 6.28 12.39 15.83", "C 2.29 7.05 19.73; C 2.27 8.50 19.26; C 2.23 8.68 17.75; C 0.98 8.08 17.10; P 1.00 8.11 15.29; O 1.85 9.27 14.82; O 1.68 6.74 14.87; O -0.45 8.12 14.79; H 0.91 5.65 15.42", "C 6.59 10.61 20.92; C 7.37 10.34 19.64; C 6.47 10.28 18.40; C 7.30 9.97 17.16; P 6.57 9.97 15.50; O 7.13 8.76 14.78; O 5.00 9.88 15.65; O 6.92 11.30 14.84; H 4.66 8.97 15.37"], "atoms_of_the_face_that_they_are_bonded_to": "W 2.35 3.83 12.64; W 2.08 6.57 12.66; W -0.58 8.19 12.67; W -0.79 10.92 12.64; W 5.02 2.20 12.68; W 4.86 4.93 12.72; W 4.60 7.64 12.69; W 1.94 9.33 12.69; W 7.56 3.28 12.67; W 7.38 6.00 12.70; W 10.24 1.64 12.71; W 10.06 4.37 12.70; W -3.05 7.13 12.62; W 7.12 8.72 12.67; W 0.00 0.00 12.68; W -0.18 2.71 12.70; W -3.31 9.81 12.58; W 2.53 1.05 12.68"}, "notes_on_the_results": {"doubts": ["The program warned of the cell with 8 molecules (density in vacuum).", "The program warned of the cell with 9 molecules (density in vacuum)."]}, "run_times": ["search for a layer's packing with the learned potential PET-MAD and D3(BJ), 10 runs (102 to 264 atoms): 247 to 1,986 s each on 32 vCPUs (AMD EPYC, Intel Xeon).", "r²SCAN+rVV10 relaxation, with the learned potential PET-MAD choosing the steps, 3 runs (84 to 210 atoms): 123 to 1,255 s each on 16 vCPUs (AMD EPYC).", "r²SCAN+rVV10 single point, with a search for lower electronic states, 12 runs (84 to 246 atoms): 960 to 2,329 s each on 16 vCPUs (AMD EPYC, Intel Xeon).", "anneals by molecular dynamics, and relaxations with a learned potential, and not DFT, 9 runs (102 to 246 atoms): 107 to 234 s each on one shared H100.", "r²SCAN+rVV10 start of a relaxation, with the learned potential PET-MAD choosing the steps, 45 runs (102 to 246 atoms): 172 to 723 s each on 16 vCPUs (AMD EPYC, Intel Xeon).", "r²SCAN+rVV10 relaxation of a molecule in the DFT code, with the learned potential PET-MAD choosing the steps, 2 runs (2 to 19 atoms): 11 to 40 s each on 8 vCPUs (AMD EPYC).", "r²SCAN+rVV10 single point of a molecule in the DFT code, with a search for lower electronic states, 2 runs (2 to 19 atoms): 20 to 58 s each on 8 vCPUs (AMD EPYC).", "search for a layer's weakest molecule with the learned potential PET-MAD and D3(BJ) (228 atoms): 373 s on 16 vCPUs (AMD EPYC).", "rev-vdW-DF2 single point, with a search for lower electronic states, 11 runs (84 to 246 atoms): 451 to 1,203 s each on 16 vCPUs (AMD EPYC).", "optB88-vdW single point, with a search for lower electronic states, 11 runs (84 to 246 atoms): 507 to 968 s each on 16 vCPUs (AMD EPYC).", "RPBE single point, with a search for lower electronic states, 11 runs (84 to 246 atoms): 494 to 1,026 s each on 16 vCPUs (AMD EPYC, Intel Xeon).", "rev-vdW-DF2 single point of a molecule in the DFT code, with a search for lower electronic states, 2 runs (2 to 19 atoms): 18 to 37 s each on 8 vCPUs (AMD EPYC).", "optB88-vdW single point of a molecule in the DFT code, with a search for lower electronic states, 2 runs (2 to 19 atoms): 16 to 42 s each on 8 vCPUs (AMD EPYC).", "RPBE single point of a molecule in the DFT code, with a search for lower electronic states, 2 runs (2 to 19 atoms): 9 to 25 s each on 8 vCPUs (AMD EPYC).", "r²SCAN+rVV10 single point, with a search for lower electronic states, 3 runs (84 to 228 atoms): 751 to 1,308 s each on 32 vCPUs (AMD EPYC)."]}